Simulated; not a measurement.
{"formula": "BaGeOF4", "space_group": "Pbcm", "property": "electric field gradients and quadrupole couplings", "method": {"name": "r²SCAN", "program": "dft", "known_error": "In our tests on 74 crystals, 83 quadrupole couplings of various elements lay typically 10% from the measured ones, and within 25% four times in five, though small ones can be far off."}, "notes": ["The gradients are for atoms at rest. Vzz is the tensor's principal value of largest size. A coupling is the size of eQVzz/h, for the isotope's tabulated quadrupole moment Q (Stone, IAEA, INDC(NDS)-0833, 2021). A site's number counts its element's sites in the structure's order.", "The remaining notes are on the crystal's structure and ground state.", "The gap of a halide in r²SCAN is typically 25 to 35% too narrow, by our tests."], "structure": {"cell": {"a": 5.304, "b": 13.34, "c": 5.34}, "sites": [["Ba", "4d", 0.2362, 0.1008, 0.25], ["Ge", "4d", 0.1994, 0.8234, 0.25], ["O", "4c", 0.941, 0.25, 0], ["F", "4d", 0.0809, 0.4093, 0.25], ["F", "4d", 0.4902, 0.2689, 0.25], ["F", "8e", 0.321, 0.5837, 0.517]], "relaxed_in": "r²SCAN", "starting_structure": "a guess, made by putting other elements into another crystal's structure, and relaxing or resizing it with learned potentials"}, "values": {"sites": {"Ba": {"Vzz_1e21_V_per_m2": -5.84, "asymmetry": 0.64, "isotope": "137Ba", "quadrupole_coupling_size_MHz": 33.3, "highest_NQR_line_MHz": 17.8}, "Ge": {"Vzz_1e21_V_per_m2": 5.31, "asymmetry": 0.6, "isotope": "73Ge", "quadrupole_coupling_size_MHz": 25.2, "highest_NQR_line_MHz": 4.07}, "O": {"Vzz_1e21_V_per_m2": 11.2, "asymmetry": 0.57, "Vzz_axis": "at 24° to its shortest bond (to Ge)", "isotope": "17O", "quadrupole_coupling_size_MHz": 6.93, "highest_NQR_line_MHz": 1.97}, "F1": {"Vzz_1e21_V_per_m2": 10.2, "asymmetry": 0.21}, "F2": {"Vzz_1e21_V_per_m2": 13.4, "asymmetry": 0.08}, "F3": {"Vzz_1e21_V_per_m2": 11.0, "asymmetry": 0.14}}}, "ground_state": {"method": "r²SCAN", "program": "dft", "energy_above_hull_meV_per_atom": 0, "magnetic_order": "none"}, "notes_on_the_results": {"notes": ["By Löwdin's projections, O's p orbital along the axis of Vzz holds 1.51 electrons, and the two across it 1.78 each on average. These counts move charge from anions to cations, so they compare only between sites with like neighbours, and to about 0.03 electron. In our tests such counts followed large changes of a gradient, but not always those of about 10%."]}, "run_times": {"this_property": ["r²SCAN single point with electric field gradients (28 atoms, 100 k-points): 10 s on 16 vCPUs (AMD EPYC).", "r²SCAN single point (28 atoms, 100 k-points): 11 s on 16 vCPUs (AMD EPYC).", "Together these used 5.6 vCPU-minutes."]}}